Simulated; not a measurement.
{"formula": "Rb2PuI2Br4", "space_group": "C2/m", "property": "magnetic ordering temperature, exchange couplings and magnons", "method": {"name": "r²SCAN+U (U = 1 eV on Pu) fit to collinear orders' energies, with a classical Monte Carlo", "program": "The DFT code and UppASD 6.0.2", "known_error": "Our tests had too few crystals with such spins to give its error."}, "notes": ["The couplings are from the energies of collinear orders, with the relaxed crystal held. 12 runs were made, in cells of up to 36 atoms. The k-meshes have 8 to 15 points.", "The Curie–Weiss temperature is much rougher than an ordering temperature, and can have the wrong sign where couplings compete.", "With the same couplings, quantum spins S would have mean-field and Curie–Weiss temperatures (S + 1)/S times as large as these classical ones.", "With a U the couplings and magnons may still be too strong. Classical spins order too low, which can hide that in the temperature.", "The remaining notes are on the crystal's structure and ground state.", "An order of f orbitals can distort a crystal far more here than it really does.", "r²SCAN+U can choose the wrong magnetic order, or give one to a crystal that really has none."], "caution": "Some of these results are doubtful; see the notes after them.", "structure": {"cell": {"a": 13.92, "b": 7.803, "c": 8.058, "beta": 123.33}, "sites": [["Rb", "4i", 0.2403, 0, 0.7038], ["Pu", "2a", 0, 0, 0], ["I", "4i", 0.2554, 0, 0.1834], ["Br", "8j", 0.0381, 0.2447, 0.278]], "relaxed_in": "r²SCAN+U (U = 1 eV on Pu)", "starting_structure": "a calculated one from the Alexandria database"}, "values": {"neel_temperature_K": null}, "ground_state": {"method": "r²SCAN+U", "program": "dft", "energy_above_hull_meV_per_atom": 54, "magnetic_order": "antiferromagnetic"}, "notes_on_the_results": {"notes": ["Because of the f moments of Pu, none of the figures below is given as a value.", "They are fitted to E = −Σ J e·e over pairs of unit vectors, so a positive J favours parallel spins. There are 4 couplings, out to 8.2 Å, which take in those of longer bonds. The fit misses the energies by 0.01 meV per spin, where those energies span 2.8 meV per spin. The spins are Pu 4.0 μB, by the orders' net moments. Spin–orbit coupling is left out, and the functional describes the f moments of Pu badly, so what follows may be far from the truth.", "The chief couplings in meV, each with the first atom's number of such neighbours and how their spins lie: Pu–Pu −0.22 (2 at 7.80 Å, parallel), −0.50 (4 at 7.98 Å, opposed), +0.04 (2 at 8.06 Å, opposed), +0.19 (4 at 8.18 Å, parallel).", "All of one atom's couplings add up to: Pu +2.23 meV. In such a sum each counts as positive where it favours this order. In the model, parallel spins lie 1.9 meV per spin above this order, with the structure held.", "In the model this order is stable against every small turn, so no spiral, canting or other order lies lower.", "In a classical Monte Carlo (UppASD) it orders at 5.9 K, against 8.6 K in mean field. The order's stiffness depends on distant couplings, which stand in for all longer ones, so the Monte Carlo's figure is rough. The Curie–Weiss temperature is −6.2 K for these classical spins.", "Magnons, by UppASD's linear spin-wave theory without anisotropy: their band is 1.7 meV wide, and long waves travel at 1.1 km/s in the fastest direction and 0.41 in the slowest. But the long waves depend too much on distant couplings for that to be given as a value.", "The remaining notes are on the crystal's structure and ground state.", "The crystal's relaxation began in space group I4/mmm with 9 atoms in the primitive cell, and didn't keep that symmetry.", "The ground state's moments on plutonium are the spins alone, without the orbital moments that spin–orbit coupling brings. The real moments on plutonium, and their order, may be quite different, or they may vanish."]}, "run_times": {"this_property": ["r²SCAN+U single point, 2 runs (18 atoms, 15 k-points, spin-polarised): 1.9 to 2.3 min each on 4 vCPUs (Intel Xeon).", "r²SCAN+U single point, 10 runs (36 atoms, spin-polarised): from 69 s (9 k-points) to 3.9 min (12 k-points) on 16 vCPUs (Intel Xeon), summing to 21 min.", "UppASD, classical Heisenberg Monte Carlo temperature scan with the model's ground state and spin waves (2 spins and 12 couplings per cell, supercells of some thousands of spins): 18 s on 16 vCPUs (AMD EPYC).", "Together these used 6.0 vCPU-hours."]}}